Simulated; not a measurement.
{"formula": "MgGeBr4", "space_group": "R-3m", "property": "relaxed structure and formation energy", "method": {"name": "r²SCAN+rVV10", "program": "dft", "known_error": "On layered crystals in our tests, it missed measured formation enthalpies by 0.08 eV per atom and volumes by 1.9% on average. Its competing phases and elements may have used any of our builds. Put on one zero, their energies agreed within 0.13 meV per atom in nine of ten, but about one magnetic run in fifty ended in another state."}, "notes": ["A learned potential took the relaxation's first steps, and DFT finished it. No distortion of lower symmetry was looked for, except any that an order of spins or orbitals brings, so the crystal may be unstable against one.", "The hull is built from a list of measured and predicted phases of these elements, in the same method. Most of those were relaxed by a learned potential and then loosely by DFT, which in a few left the potential's cell as it was.", "A label such as Br1 counts that element's sites, in the structure's order.", "Through its 6 Br, Mg shares edges with 6 Mg. Through its 6 Br, Ge shares edges with 6 Ge.", "The formation energy is relative to hcp Mg, diamond Ge and solid Br₂.", "Our list of phases has no other structure of this formula, so none was compared.", "The gap of a halide in r²SCAN+rVV10 is typically 25 to 35% too narrow, by our tests."], "values": {"formation_energy_eV_per_atom": -1.124, "energy_above_hull_meV_per_atom": 13, "cohesive_energy_eV_per_atom": 3.09, "band_gap_eV": 2.69, "gap_is_direct": false, "least_direct_gap_eV": 2.88, "density_g_per_cm3": 4.15, "volume_Å3_per_atom": 27.79, "magnetic_order": "none", "dimensions_of_bonding": 2, "is_polar": false, "nearest_neighbours_Å": {"Mg–Br": 2.69, "Ge–Br": 2.8}, "neighbours": {"Mg": "6 Br at 2.69 Å [MgBr₆ octahedron]", "Ge": "6 Br at 2.80 Å [GeBr₆ octahedron]", "Br1": "3 Ge at 2.80 Å", "Br2": "3 Mg at 2.69 Å"}, "shortest_distances_of_other_pairs_Å": {"Mg–Mg": 3.9, "Ge–Ge": 3.9}, "lowest_mixture_of_other_formulas": [{"formula": "GeBr2", "space_group": "P2_1/c", "share_of_atoms": 0.5, "formation_energy_eV_per_atom": -0.563, "structure_is_from": "the Materials Project"}, {"formula": "MgBr2", "space_group": "P-3m1", "share_of_atoms": 0.5, "formation_energy_eV_per_atom": -1.71, "structure_is_from": "the Materials Project"}], "energy_above_that_mixture_meV_per_atom": 13}, "structure": {"cell": {"a": 3.899, "c": 37.992}, "sites": [["Mg", "3a", 0, 0, 0], ["Ge", "3b", 0, 0, 0.5], ["Br", "6c", 0, 0, 0.2103], ["Br", "6c", 0, 0, 0.3721]], "relaxed_in": "r²SCAN+rVV10", "before_relaxation": {"source": "a calculated one, made by putting other elements into a structure from the Materials Project or the Crystallography Open Database and relaxing it with the learned potential PET-OMat", "space_group": "R-3m", "cell": {"a": 3.967, "c": 43.215}, "sites": [["Mg", "3a", 0, 0, 0], ["Ge", "3b", 0, 0, 0.5], ["Br", "6c", 0, 0, 0.2051], ["Br", "6c", 0, 0, 0.3675]]}}, "notes_on_the_results": {"notes": ["The strongest bonds, judged by their lengths, form layers, and the shortest contact between those is Br–Br at 3.91 Å.", "No moments survive from a start with parallel spins.", "The band gap is indirect, from a point near k = (0.09, 0.09, 1.37) to the zone-boundary point k = (0, 0, 1.5). At their nearest, the two edges' k-points lie 0.28 Å⁻¹ apart. The least direct gap lies at the zone-boundary point k = (0, 0, 1.5). Here k is in the reciprocal axes of the conventional cell."]}, "run_times": {"relaxation_and_ground_state": ["r²SCAN+rVV10 single point (6 atoms, 64 k-points, spin-polarised): 4 s on 4 vCPUs (AMD EPYC 9R45).", "r²SCAN+rVV10 relaxation, 2 runs (6 atoms): 4 s (256 k-points, 2 steps) and 7 s (64 k-points, 8 steps) on 4 vCPUs (Intel Xeon 6975P-C).", "r²SCAN+rVV10 single point with band energies, 3 runs (6 atoms, 64 k-points): from 4 s (bands at 60 k-points) to 6 s (bands at 22 k-points) on 4 vCPUs, summing to 16 s.", "Together these used 2.1 vCPU-minutes."]}}